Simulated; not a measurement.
{"formula": "Ba2Sr3CaTe6", "space_group": "C2/m", "property": "spin–orbit splittings at the band edges", "method": {"name": "r²SCAN with spin–orbit coupling", "program": "dft", "known_error": "In our tests on 11 semiconductors with no atom heavier than tellurium, r²SCAN's split-off energies were typically 5% under the measured ones (in Carrier and Wei, arXiv:cond-mat/0403409), while its gaps are usually too narrow, and its spin splittings have had only one test against measurement (Sakano et al., arXiv:1205.3005)."}, "notes": ["The bands, and so the gap, were made self-consistent with spin–orbit coupling, with no atom moved.", "The crystal has an inversion, which with time reversal keeps every level twofold, so no band's spins are split.", "Coordinates of k are in the reciprocal axes of the conventional cell.", "The remaining notes are on the crystal's structure and ground state.", "The gap in r²SCAN+rVV10 is typically 20 to 30% too narrow, by our tests.", "With spin–orbit coupling a gap in r²SCAN+rVV10 is usually too narrow, so it needn't be nearer the real one than the gap without."], "structure": {"cell": {"a": 20.764, "b": 4.764, "c": 9.545, "beta": 103.29}, "sites": [["Ba", "4i", 0.3351, 0, 0.1694], ["Sr", "2a", 0, 0, 0], ["Sr", "4i", 0.3324, 0, 0.6644], ["Ca", "2c", 0, 0, 0.5], ["Te", "4i", 0.163, 0, 0.5723], ["Te", "4i", 0.1637, 0, 0.0914], ["Te", "4i", 0.4962, 0, 0.7387]], "relaxed_in": "r²SCAN+rVV10", "starting_structure": "a calculated one from the Alexandria database"}, "values": {"r²SCAN_gap_without_the_coupling_eV": 1.99, "r²SCAN_gap_with_the_coupling_eV": 1.73, "valence_top_at": "Γ", "conduction_bottom_at": "zone-boundary point k = (1, 0, 0)", "valence_spin_splitting_meV": 0, "valence_spin_splitting_coefficient_α_eV_Å": 0, "conduction_spin_splitting_meV": 0, "conduction_spin_splitting_coefficient_α_eV_Å": 0}, "ground_state": {"method": "r²SCAN+rVV10", "program": "dft", "energy_above_hull_meV_per_atom": 24, "magnetic_order": "none"}, "notes_on_the_results": {"notes": ["Without the coupling, the valence edge at Γ has three levels within 18 meV. With it, the second pair of levels there lies 11 meV lower than the first, and the third 498 meV lower. The closest fit to one threefold level has a split-off energy of 492 meV. That doesn't count as a value, since without the coupling another level lies 470 meV lower, and the coupling here may be strong enough to mingle the two.", "Without the coupling, the conduction edge isn't a threefold level that lies clear of the other bands, so it gets no split-off energy."]}, "run_times": {"this_property": ["r²SCAN single point, 2 runs (12 atoms): 14 s (24 k-points) and 31 s (96 k-points) on 4 vCPUs (AMD EPYC).", "r²SCAN single point with band energies, 2 runs (12 atoms, 24 k-points): 13 s (bands at 54 k-points) and 15 s (bands at 74 k-points) on 16 vCPUs (AMD EPYC).", "r²SCAN+SOC single point with band energies (12 atoms, 24 k-points, with a search for the band edges over many further k-points): 33 s on 16 vCPUs (AMD EPYC).", "Together these used 19 vCPU-minutes."]}}